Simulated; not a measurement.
{"formula": "Zr2FeCo", "space_group": "Fm-3m", "property": "magnetic ground state among collinear orders", "method": {"name": "r²SCAN", "program": "dft", "known_error": "On metals of V to Ni other than oxides and halides in our tests, it told rightly whether a magnet has a net moment or is an antiferromagnet in 82 of 96, made strong magnets' net moments 14% too large on average, and gave moments to 13 of 22 that have no magnetic order. Its competing phases and elements may have used any of our builds. Put on one zero, their energies agreed within 0.13 meV per atom in nine of ten, but about one magnetic run in fifty ended in another state."}, "notes": ["The moments are spins alone, and a site's is that within a sphere whose radius is about 0.4 of its atom's shortest bond.", "The polarisation is averaged over about 0.1 eV.", "Moments that are too large can reverse the polarisation's sign, as they do in iron.", "r²SCAN puts the magnetic metals Cr, Fe and Co too low in energy beside many of their compounds, so one that has been made can seem unstable, most of all where that element is among its competing phases.", "In our tests r²SCAN made most magnetic metals' net moments too large, a few by over half. A weak moment can be several times too large, and even a large one may not be real."], "caution": "Some of these results are doubtful; see the notes after them.", "structure": {"cell": {"a": 6.399}, "sites": [["Zr", "8c", 0.25, 0.25, 0.25], ["Fe", "4a", 0, 0, 0], ["Co", "4b", 0.5, 0.5, 0.5]], "relaxed_in": "r²SCAN", "starting_structure": "a calculated one from the Alexandria database"}, "values": {"magnetic_order": "ferromagnetic", "kind_of_order_is_decided_in_this_method": true, "net_moment_μB_per_formula_unit": 1.29, "magnetisation_T": 0.23, "site_moments_μB": {"Zr": -0.38, "Fe": 1.5, "Co": 1.38}, "spin_polarisation_at_fermi_level_percent": 37, "list_of_orders": [{"order": "parallel spins", "energy_meV_per_magnetic_atom": 0}, {"order": "spins opposed in 1/6 of the Co–Fe pairs at 3.20 Å and 1/3 of the Fe–Fe pairs at 4.52 Å", "energy_meV_per_magnetic_atom": 46}, {"order": "spins opposed in 1/3 of the Co–Fe pairs at 3.20 Å and 2/3 of the Fe–Fe pairs at 4.52 Å", "energy_meV_per_magnetic_atom": 56}]}, "ground_state": {"method": "r²SCAN", "program": "dft", "energy_above_hull_meV_per_atom": 48}, "notes_on_the_results": {"notes": ["By their coarse meshes of k-points, the list's energies can be several meV off.", "The opposed moments on Zr are too small to count in the order's name, and over 0.5 μB they would make it ferrimagnetic.", "This is the lowest state found from 15 collinear starts. The list's distances and energies, per Fe or Co atom, are from rougher runs with fewer k-points, on the structure relaxed from parallel spins. With the two compared states relaxed and with the full k-points, the best other state of short period (spins opposed in 1/3 of the Co–Fe pairs at 3.20 Å and 2/3 of Fe–Fe at 4.52 Å) lies 49 meV per Fe or Co atom higher. An order that turns over less often, as with two layers up and two down, or unevenly, as with one spin in four, lies closer to parallel spins, at +46 meV per Fe or Co atom in the rougher runs, but isn't counted as the best other state. The list leaves out further states, from +101 up."]}}